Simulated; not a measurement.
{"film": "amorphous Ga–Zn oxide (Ga:Zn = 1:5)", "defect": "one added H", "series": "Added H atoms in amorphous Ga–Zn oxide (Ga:Zn = 1:5), from site to site", "method": "Plane-wave PAW DFT in our DFT code, at the one k-point (¼, ¼, ¼) and at the film's own fixed lattice. r²SCAN found the structures, with the middle of a smooth cutoff at 330 eV in the searches and then at 540 eV. HSE06, DD-PBE0 and HISS are single points at those structures, at 510 eV. DD-PBE0 has 1/ε∞ = 0.288 of exact exchange, by the film's calculated ε∞, and HISS is a double range-separated hybrid. An even number of electrons was relaxed without spin, and then tested for a lower magnetic state in r²SCAN, but in the hybrids only at saddles with a narrow gap. \"HSE06, relaxed\" is no single point, but has each structure converged again in HSE06. At each charge DFT relaxed starting structures about the site, and for a full shell that stayed there a learned potential proposed more. The lowest form at the site was taken, which needn't be the lowest in the cell. Where hops were searched, it then settled, step by step, into any lower minimum that it reaches with its electrons kept, either over less than 0.2 eV or, if that minimum is no hop away, by a way no higher than its lowest hop. Values are for the settled form unless they say otherwise. H was searched throughout one sphere, of radius 3.5 Å about an O, so its forms lie at different places. At +1 it's a hydroxyl. At −1 it was searched as H⁻ on metal, and separately as a hydroxyl beside two electrons that metals trap within 4.2 Å of the H, and a level takes the lower of those in each method unless it says otherwise. That second search mostly began by drawing two metals together as the O between them made way. It had no learned potential, hops or settling, so how fast its form arises is unknown, and charge 0 wasn't started from it. A formation energy has the Fermi level at the conduction edge, counts O from ½O₂ and H from ½H₂ at rest, and has Kumagai and Oba's correction for a charge's images. A level (q/q′) is the Fermi level at which those charges tie. Levels are counted from the same method's conduction edge in the perfect cell, with its atoms at rest, so a negative one is in the gap and a positive one in the band. That edge is at Γ, from a 2×2×2 mesh. Electrons that spread over more than a quarter of the atoms are the band's, and give no value. Atoms' shares and charges, lengths and harmonic wavenumbers are r²SCAN's. A free energy adds the ideal gas and three modes for each atom that comes or goes, and no other change in the film's vibrations or edges. To see whether the glass itself had relaxed, each full shell's form was undone, with any missing O put back in the best of up to 25 holes. A form one hop away wasn't, and may include such a gain. It's the end of one of the lowest few hops, and others may end lower. In, Ga and Zn count as bonded to O within 2.65, 2.35 and 2.5 Å, and to H within 2.45, 2.2 and 2.25. A bond to O is broken or made if it passes that by 0.15 Å on both sides. Coordinates are in Å from the O, the vacant site, the H or the middle of two H.", "film's_making": "The film is modelled by 7 cubic, periodic and stoichiometric cells of 150 atoms, with no surface and no hydrogen of their own. A learned potential cooled each from a melt, at 30 K/ps from 1,900 to 700 K, at no pressure. Most compositions were cooled more slowly, but those like this one then tend to crystallise. 1 more of this film's cells was dropped for beginning to crystallise. r²SCAN relaxed the cells to zero pressure, though a cube keeps a shear stress of about 1 GPa, and aged them: it put a vacancy (neutral, and +2) or a proton at each O, or a hydride beside each metal atom, relaxed, undid that and relaxed again, and kept any form that was over 0.04 eV lower with no O–O or metal–metal bond. A wider search can still find lower ones. A sputtered or ALD film isn't made so, and its structure may differ.", "known_errors": "At 34 sites r²SCAN's search was repeated with twice the effort and another seed. Of their 60 forms, 49 kept their energy within 0.05 eV. Seven came out lower, by up to 0.4 eV (about 30% of r²SCAN's gap), and four higher, by up to 0.75. Forms in five compositions were relaxed again in cells eight times as large, in r²SCAN at the lower cutoff and with no new search. Some bare vacancies then gave their electrons to the band, and fell by 0.4 to 1.5 eV (30% of r²SCAN's gap or more), so the small cell can hold forms that a film wouldn't. They were all three neutral ones whose filled level lay within 0.3 eV of the conduction edge, three of 13 from there to 0.7, and seven of nine at +1 within 0.6, but none of 13 deeper forms. With electrons kept at the defect, 39 levels moved by 0.05 eV (root mean square; 4% of that gap), and 81 formation energies by 0.06, but 20 others, in which more than five atoms move over 0.5 Å, by 0.18 (15%). At the same structures, 16 r²SCAN levels differed in VASP by 0.04 eV, and 40 formation energies by 0.07 (root mean squares; 3 and 5% of the gap). From each method's conduction edge, 29 levels lay on average 0.57 eV higher in r²SCAN than in the RPA with G₀W₀'s edge, and 0.40 higher in HSE06 (19 and 14% of G₀W₀'s gap). DD-PBE0's and HISS's differed from the RPA's by 2 and 5% of it (root mean squares), though their gaps are 17% wider. Those tests were made before the hydroxyl was searched at −1. With about twice the starts its energy stayed within 0.05 eV at 17 of 24 sites, fell at six, by up to 0.3 eV (about 25% of r²SCAN's gap), and rose at one, by 0.4. A site then also starts from the whole cell's other minima, which lowered about one in eight, by a median of 0.3 eV and up to 1.2. Others may be missed by as much. In cells eight times as large, 20 forms with two electrons trapped beside one H were relaxed again too. Five of the nine whose filled level lay over r²SCAN's conduction edge or within 0.3 eV of it gave them to the band, but none of 11 deeper ones. With their electrons kept, their levels moved by 0.05 eV (root mean square; 3% of r²SCAN's gap). With the hydroxyl, 13 r²SCAN levels differed in VASP by 0.02 eV (2% of the gap), and 11 lay on average 0.57 eV over the RPA's, HSE06's 0.36 over, DD-PBE0's 0.04 under and HISS's 0.06 over (19, 12, 1 and 2% of G₀W₀'s gap). The correction for images puts its whole charge at the H, which by a model of two point charges lowers its level by about 0.02 eV.", "lab_check": "We found no measured thermodynamic level or formation energy of this defect in an amorphous film, so those and their trends with composition are unchecked. r²SCAN and HSE06 make H a shallow donor in crystalline ZnO, In₂O₃ and β-Ga₂O₃, as H or muonium is observed to be, while DD-PBE0 and HISS put its (+1/−1) level 0.3 eV under β-Ga₂O₃'s conduction edge. In dense amorphous InGaZnO₄ each method makes the lowest H⁺ stabler than the lowest H⁻ up to the conduction edge, in all eight cells, and in HSE06 no neutral atom was stable at any of 58 sites, as measured carriers and muons imply. A hydroxyl beside two trapped electrons, which was searched after that check, is stabler than the cell's lowest H⁺ at the edge in one of them in DD-PBE0 and HISS, and in none in r²SCAN or HSE06. With no bar set, H⁻'s filled level there (at the 50 or so sites where it stood out from the valence band) was on average 27% shallower in HSE06 than a measured state that grows with H but may be OH's, and 3 to 6% deeper in HISS and DD-PBE0. Five of hydrogen's harmonic wavenumbers in crystalline ZnO and In₂O₃ were 5.3% from measured ones in r²SCAN (root mean square, with the stretches' anharmonicity taken out), which just misses our bar of 5%. HSE06's gap of amorphous InGaZnO₄ is 21% under measured ones, and DD-PBE0's and HISS's are 8 to 9% over.", "cell": {"atoms": "Ga12 Zn60 O78", "side_Å": 12.41, "film's_density_g/cm³": 5.27}, "site": "cell 3, site 84, an O that was chosen at random, apart from its cell's others", "cell's_gap_eV": {"r²SCAN": 1.32, "HSE06": 2.51, "DD-PBE0": 3.58, "HISS": 3.39, "HSE06, relaxed": 2.53}, "calculated_static_permittivity_in_the_correction": 11.1, "charges": [{"charge": "+1", "starting_structures": "51, of which 15 went to another place or bonding", "hydrogen_is": "a hydroxyl", "hydrogen": [{"nearest_O_Å": 0.969, "next_O_Å": 2.77, "between_those_O_Å": 3.17, "nearest_O's_metals": "Ga at 1.93 Å (4 O), Zn at 2.07 Å (4 O), Zn at 2.31 Å (5 O)", "Bader_charge_e": 0.6}], "from_the_chosen_site_Å": 3.11, "film's_change": {"furthest_move": "Zn by 0.29 Å", "bonds_broken": "1 Zn–O"}, "atoms_within_3.5_Å_xyz": "H 0.00 0.00 0.00; O -0.11 -0.78 0.56; Ga 0.36 -2.44 -0.32; Zn 1.00 -0.72 2.30; O -2.51 0.51 -1.07; O 0.72 2.64 0.81; Zn -2.44 -1.31 -0.72; Zn -1.90 -0.73 2.02; O -1.74 1.24 1.91; Zn -2.30 1.96 0.13; O 1.90 -2.11 -1.22; O -1.08 -2.52 -1.45; Zn -0.14 2.21 2.45; O 2.61 -1.40 1.51; Zn 2.57 2.29 0.44; O 3.24 0.81 -1.01", "H's_wavenumbers_cm⁻¹": [3715, 859, 615], "formation_energy_eV": {"r²SCAN": -0.58, "HSE06": -0.31, "DD-PBE0": 0.12, "HISS": -0.01, "HSE06, relaxed": -0.3}, "of_which_the_images'_correction_in_r²SCAN_eV": 0.14, "to_add_for_a_free_energy_eV": {"for its H, against 0.05 bar of H₂": {"100 °C": 0.44, "250 °C": 0.56}}}, {"charge": "0", "searched_without": "any start from the hydroxyl beside trapped electrons, which with one electron may be a form too, and the lowest", "starting_structures": "2, of which 1 gave electrons to the conduction band", "hydrogen_is": "H on metal", "hydrogen": [{"nearest_O_Å": 2.463, "its_metals": "Zn at 1.67 Å (3 O), Zn at 1.78 Å (4 O)", "Bader_charge_e": -0.32}], "from_the_chosen_site_Å": 2.85, "film's_change": {"furthest_move": "Zn by 1.99 Å", "move_over_0.5_Å": "1 Zn", "bonds_broken": "2 Zn–O"}, "formation_energy_eV": {"r²SCAN": 1.74, "HSE06": 2.35, "DD-PBE0": 2.48, "HISS": 2.69}}, {"charge": "−1", "searched_as": "H⁻ on metal", "starting_structures": "45, of which 13 went to another place or bonding", "hydrogen_is": "H on metal", "hydrogen": [{"nearest_O_Å": 2.607, "its_metals": "Zn at 1.62 Å (3 O), Zn at 1.76 Å (4 O)", "Bader_charge_e": -0.42}], "from_the_chosen_site_Å": 2.82, "film's_change": {"furthest_move": "Zn by 2.07 Å", "move_over_0.5_Å": "1 Zn", "bonds_broken": "2 Zn–O"}, "atoms_within_3.5_Å_xyz": "H 0.00 0.00 0.00; Zn -1.43 -0.45 0.60; Zn 1.49 0.37 -0.86; O 0.15 0.72 -2.50; O 2.47 0.51 0.99; O -0.89 -1.13 2.47; O 1.91 -1.47 -1.77; O 1.21 -2.72 0.86; Zn 0.03 -1.17 -2.88; O -1.74 -2.57 0.44; O -3.07 0.42 0.73; O -1.88 -1.28 -2.23; Zn 2.48 -1.33 1.57; Ga -0.46 -2.78 1.73; Zn -1.16 2.17 -2.48", "H's_wavenumbers_cm⁻¹": [1732, 647, 443], "highest_filled_Kohn–Sham_level_with_over_8%_on_H,_where_near_or_over_the_valence_edge_eV": {"r²SCAN": -1.04, "HSE06": -2.15, "DD-PBE0": -3.19, "HISS": -2.95, "HSE06, relaxed": -2.16}, "formation_energy_eV": {"r²SCAN": 0.56, "HSE06": 0.35, "DD-PBE0": -0.1, "HISS": 0.03, "HSE06, relaxed": 0.34}, "of_which_the_images'_correction_in_r²SCAN_eV": 0.11, "to_add_for_a_free_energy_eV": {"for its H, against 0.05 bar of H₂": {"100 °C": 0.28, "250 °C": 0.4}}}, {"charge": "−1", "searched_as": "a hydroxyl beside two trapped electrons", "starting_structures": "82, of which 17 gave electrons to the conduction band, 2 trapped their charge elsewhere in the film and 24 went to another place or bonding", "hydrogen_is": "a hydroxyl", "hydrogen": [{"nearest_O_Å": 0.971, "next_O_Å": 2.36, "between_those_O_Å": 3.24, "nearest_O's_metals": "Ga at 1.91 Å (4 O), Zn at 2.08 Å (4 O), Zn at 2.18 Å (5 O)", "Bader_charge_e": 0.6}], "trapped_electrons": {"of_the_highest_filled_level": "Zn with 2 O has 25% (and gains 0.67 e), Zn with 3 O has 21% (and gains 0.51 e)", "closest_of_those_metals": "Zn–Zn at 2.45 Å, against 5.60 in the perfect film"}, "from_the_chosen_site_Å": 3.2, "film's_change": {"furthest_move": "Zn by 3.74 Å", "move_over_0.5_Å": "2 Zn and 4 O", "bonds_broken": "1 Ga–O and 6 Zn–O", "bonds_made": "2 Zn–O"}, "atoms_within_3.5_Å_xyz": "H 0.00 0.00 0.00; O 0.19 -0.70 0.65; O -1.49 1.17 -1.40; Ga 0.60 -2.35 -0.22; Zn -1.55 -0.69 1.97; O -1.35 1.32 1.91; Zn 0.21 1.64 -2.18; Zn 1.22 -0.52 2.44; Zn -1.80 2.18 0.18; O -0.76 -2.73 -1.32; O 1.03 2.85 0.89; O 2.23 -2.00 -1.06; Zn 0.21 2.35 2.53; O -2.05 -2.48 1.35", "H's_wavenumbers_cm⁻¹": [3630, 933, 538], "trapped_electrons'_Kohn–Sham_level_eV": {"r²SCAN": -0.65, "HSE06": -1.29, "DD-PBE0": -2.23, "HISS": -1.77, "HSE06, relaxed": -1.3}, "formation_energy_eV": {"r²SCAN": 0.67, "HSE06": 0.44, "DD-PBE0": 0.04, "HISS": 0.25, "HSE06, relaxed": 0.42}, "of_which_the_images'_correction_in_r²SCAN_eV": 0.11, "relaxed_at_+1,_in_r²SCAN_at_the_lower_cutoff": {"over_the_form_given_at_+1_eV": 0.05, "film's_furthest_atom_from_its_first_place_Å": 3.9}}], "level_(+1/−1)_from_the_conduction_edge_eV": {"r²SCAN": 0.57, "HSE06": 0.33, "DD-PBE0": -0.11, "HISS": 0.02, "HSE06, relaxed": 0.32}, "that_level_with_each_form_at_−1_eV": {"searched as H⁻ on metal": {"r²SCAN": 0.57, "HSE06": 0.33, "DD-PBE0": -0.11, "HISS": 0.02, "HSE06, relaxed": 0.32}, "searched as a hydroxyl beside two trapped electrons": {"r²SCAN": 0.63, "HSE06": 0.38, "DD-PBE0": -0.04, "HISS": 0.13, "HSE06, relaxed": 0.36}}, "stable_charge_at_the_conduction_edge,_before_any_hop": {"r²SCAN": "+1", "HSE06": "+1", "DD-PBE0": "−1", "HISS": "+1", "HSE06, relaxed": "+1"}, "those_methods_agree_on_it": false, "notes": ["At charge 0, in relaxed HSE06, the electrons lie in the conduction band, so there is no value.", "At charge 0, the program warns of gap_may_close in relaxed HSE06.", "At charge 0, relaxing in HSE06 led to another structure, with a move of 2.0 Å, so that has no value.", "In the second form at −1, the film doesn't go back once the defect is undone, but in r²SCAN stays 0.35 eV over where it began."], "note_on_the_runs": "A run of rough relaxations has up to four, with the time of all and the steps of the longest.", "run_times": ["rough r²SCAN relaxations of a search, in our DFT code, 53 runs (150 to 151 atoms): 62 to 2,091 s each on 4 vCPUs (AMD EPYC, Intel Xeon).", "relaxations with a learned potential, and not DFT, 2 runs (151 atoms): 5 to 6 s each on one shared H100.", "r²SCAN relaxation and single point, in our DFT code, 6 runs (150 to 151 atoms): 128 to 920 s each on 8 vCPUs (AMD EPYC, Intel Xeon).", "single points in HSE06, DD-PBE0, HISS, with the search for lower states, in our DFT code (151 atoms): 621 s on 16 vCPUs (AMD EPYC).", "HSE06 relaxation and single point, in our DFT code (151 atoms): 692 s on 16 vCPUs (Intel Xeon).", "r²SCAN force constants by finite differences, in our DFT code, 3 runs (151 atoms): 313 to 389 s each on 8 vCPUs (AMD EPYC, Intel Xeon).", "single points in HSE06, DD-PBE0, HISS, with the search for lower states, in our DFT code, 4 runs (150 to 151 atoms): 39 to 113 s each on one H100.", "HSE06 relaxation and single point, in our DFT code, 4 runs (150 to 151 atoms): 21 to 68 s each on one H100.", "the molecule H₂ in each method, in our DFT code (2 atoms): 46 s on one H200.", "single points in r²SCAN, HSE06, DD-PBE0, HISS, with the search for lower states, in our DFT code (150 atoms): 154 s on one H100.", "single points in HSE06, with the search for lower states, in our DFT code (150 atoms): 33 s on one H100."]}